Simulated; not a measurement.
{"formula": "TaNiIrZn", "space_group": "F-43m", "property": "optical response and colour of a metal", "method": {"name": "r²SCAN", "program": "dft", "known_error": "In our tests on 21 metals, its reflectance near 633 nm missed the measured one by 4 percentage points in the median, but by 19 to 28 in copper, TiN and AuAl₂, and in an earlier test by 38 in VN."}, "notes": ["The spectrum is that of independent particles, without local fields or spin–orbit coupling. The free electrons' damping isn't calculated, but taken as 0.1 eV. The transitions between bands are smeared by 0.1 eV, and their lifetimes, which would smooth peaks and dips, are left out.", "A reflectance is a flat surface's at normal incidence, and the colour is that of its mirror reflection in daylight. They and ε are means over polarisations. The film is free-standing and has that mean ε, and the sunlight is AM1.5G. The sphere is far smaller than the wavelength, and a value for a range is a mean over photon energy. The dip is the lowest clear local minimum from 390 to 750 nm, and its place is only rough.", "These are the figures of the magnetic order that is given, and can change much with that order. The plasma energy and colour can be far off if the moments are false. Its magnetic order, with its orbitals, has less symmetry than the structure, and so adds to any difference between polarisations. Domains, or warmth, would average that part out.", "The remaining notes are on the crystal's structure and ground state.", "r²SCAN can give a metal moments that are too large, or that the real one lacks, and can choose the wrong order."], "caution": "Some of these results are doubtful; see the notes after them.", "structure": {"cell": {"a": 6.086}, "sites": [["Ta", "4a", 0, 0, 0], ["Ni", "4c", 0.25, 0.25, 0.25], ["Ir", "4d", 0.75, 0.75, 0.75], ["Zn", "4b", 0.5, 0.5, 0.5]], "relaxed_in": "r²SCAN", "starting_structure": "a calculated one from the Alexandria database"}, "values": {"unscreened_plasma_energy_of_free_electrons_eV": null, "lowest_plasmon_eV": null, "interband_onset_eV": null, "reflectance_percent": {"450 nm": 50, "550 nm": 48, "633 nm": 50, "650 nm": 50}, "permittivity_at_633_nm": {"ε1": 13, "ε2": 22}, "dip_in_reflectance": {"wavelength_nm": 510, "reflectance_percent": 45}, "interband_ε2": {"0.5 eV": 87, "0.75 eV": 90, "1 eV": 45, "1.25 eV": 13, "1.5 eV": 13, "2 eV": 22, "3 eV": 21, "5 eV": 11}, "colour_CIELAB": {"L*": 75, "a*": 4, "b*": -1, "C*": 4}, "sunlight_absorbed_by_an_opaque_piece_percent": 47, "daylight_through_a_10_nm_film_percent": 22, "absorption_of_a_small_sphere_in_water_um2_per_um3": {"400 to 700 nm": 8.9, "700 to 1350 nm": 5.5}, "mean_interband_ε2_from_800_to_2500_nm": 50}, "ground_state": {"method": "r²SCAN", "program": "dft", "energy_above_hull_meV_per_atom": 53, "magnetic_order": "antiferromagnetic"}, "notes_on_the_results": {"notes": ["In this method it is a semimetal, whose few free carriers depend on how the Fermi level is smeared. Their plasma energy comes out about 0.7 eV, which is too rough to count as a value, and the plasmon gets none either.", "Up to 8 eV, the mean ε₂ of the transitions between bands has local peaks of 109 at 0.6 eV, 22 at 2.0 eV and 22 at 2.9 eV. It is already over 1 at 0.3 eV, the lowest energy that is looked at, so no onset is given.", "Between 0.5 and 5 eV, a small sphere of it in water absorbs with its most prominent peak at 1.27 eV, where its cross-section for each volume is 10 μm² per μm³ and ε is −0.19 + 12i for the polarisation that absorbs most. By 5 eV that cross-section has risen further, to 46. The sphere's plasmon needs ε₁ near −3.5 and a small ε₂.", "From 4.02 eV to 4.15 eV, ε₁ is negative for one polarisation and positive for another. But to count as hyperbolic it has to be larger in size than ε₂ in both, and no such range is 0.05 eV wide. Within that stretch it comes nearest at 4.08 eV, where ε is −0.30 + 19i at 55° from c and 0.83 + 19i at 45° from a."]}, "run_times": {"this_property": ["r²SCAN single point with independent-particle optics (8 atoms, 2,048 k-points, 126 bands, k·p interpolation between the k-points, spin-polarised): 3.9 min on 16 vCPUs (Intel Xeon)."]}}